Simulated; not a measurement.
{"formula": "C12H12Cl2N2Zn", "space_group": "P2_1/m", "property": "orbital make-up of the electronic states", "method": {"name": "r²SCAN+rVV10, with Löwdin's projections of the states", "program": "our DFT code", "known_error": "In our tests on 61 crystals, our DFT code and VASP agreed within 0.05 eV on a centre and 1 point on a share nine times in ten, but another choice of orbitals often changes a share by 10 to 60% of itself, and typically moves a centre by 0.1 eV, or by 0.3 for an early metal's d and 0.7 for a metal's p."}, "notes": ["Our DFT code projects the states on free atoms' orbitals, made orthogonal by Löwdin's method, and our own script averages over energy, so counts and shares are approximate.", "A shell's centre is the mean energy of the middle 80% of its filled states, over all its element's atoms, and its marks are the means around their 10% and 90% points. Its count includes its share of the bonds, so a formally empty shell has one too.", "What a shell has below the lowest energy that is counted, as in the 2s bands of N, O and F, is left out, so its count can be short.", "In our tests against measurement (in arXiv:1505.05245 and arXiv:2007.11150), r²SCAN put the d states of Zn and Cd 1.6 to 3.2 eV too high.", "Energies are from the valence-band top, and states are counted down to −12 eV, or −17 for Zn 3d. A shell may have gaps between its marks, so its centre is a mean and needn't be a level. Weight in a distant band can pull a mark far out, and the centre too.", "The shares of the highest filled and the lowest empty state are means over any states that are degenerate with them. Those within 0.3 eV can differ, since a flatter band nearby can outweigh that state.", "The rest of the states lies in shells that aren't named, such as most elements' outer s, or in no orbital, as between the atoms. Most metals' empty p shells aren't projected on, so their neighbours' counts and shares take in part of that weight.", "The remaining notes are on the crystal's structure and ground state.", "In a crystal of molecules, the gap in r²SCAN+rVV10 was typically 35 to 45% narrower than by G₀W₀ in our tests."], "structure": {"cell": {"a": 7.424, "b": 11.218, "c": 7.893, "beta": 108.59}, "sites": [["N", "4f", 0.2176, 0.1315, 0.4341], ["H", "4f", 0.0582, 0.0006, 0.7924], ["H", "4f", 0.0738, 0.6351, 0.2526], ["H", "4f", 0.1457, 0.5165, 0.1416], ["H", "4f", 0.2887, 0.6547, 0.5553], ["H", "4f", 0.4971, 0.5621, 0.8322], ["H", "4f", 0.5212, 0.1595, 0.8524], ["Zn", "2e", 0.1009, 0.25, 0.233], ["C", "4f", 0.0848, 0.5385, 0.2471], ["C", "4f", 0.2047, 0.0123, 0.421], ["C", "4f", 0.3031, 0.5589, 0.5652], ["C", "4f", 0.327, 0.1841, 0.5857], ["C", "4f", 0.4182, 0.5063, 0.721], ["C", "4f", 0.4317, 0.117, 0.732], ["Cl", "2e", 0.2575, 0.25, 0.0373], ["Cl", "2e", 0.7885, 0.25, 0.12]], "relaxed_in": "r²SCAN+rVV10", "starting_structure": "a measured one from the Crystallography Open Database"}, "values": {"filled_shells": {"N 2p": {"electrons_per_atom": 3.7, "centre_eV": -4.44, "lower_mark_eV": -9.6, "upper_mark_eV": -1.1}, "H 1s": {"electrons_per_atom": 0.7, "centre_eV": -4.97, "lower_mark_eV": -9.0, "upper_mark_eV": -2.9}, "Zn 3d": {"electrons_per_atom": 10.0, "centre_eV": -4.75, "lower_mark_eV": -5.4, "upper_mark_eV": -3.0}, "C 2p": {"electrons_per_atom": 2.8, "centre_eV": -4.59, "lower_mark_eV": -8.9, "upper_mark_eV": -1.2}, "Cl 3p": {"electrons_per_atom": 5.7, "centre_eV": -1.01, "lower_mark_eV": -3.0, "upper_mark_eV": -0.4}}, "shares_within_0.3_eV_of_the_valence_band_top_percent": {"C 2p": 61, "Cl 3p": 32, "H 1s": 2, "N 2p": 2, "Zn 3d": 1, "the rest": 1}, "shares_within_0.3_eV_of_the_conduction_band_bottom_percent": {"C 2p": 69, "N 2p": 25, "H 1s": 1, "Cl 3p": 1, "the rest": 4}, "shares_of_the_highest_filled_state_percent": {"C 2p": 85, "Cl 3p": 11, "H 1s": 2, "N 2p": 1, "the rest": 1}, "shares_of_the_lowest_empty_state_percent": {"C 2p": 73, "N 2p": 21, "Cl 3p": 1, "the rest": 5}}, "ground_state": {"method": "r²SCAN+rVV10", "program": "our DFT code", "energy_above_hull_meV_per_atom": 150, "magnetic_order": "none"}, "notes_on_the_results": {"notes": ["The remaining notes are on the crystal's structure and ground state.", "Its volume ends 6% smaller than in the measured structure from which it began. The calculation leaves out thermal and zero-point expansion."]}, "run_times": {"this_property": ["Our DFT code, r²SCAN+rVV10 single point with density of states (58 atoms, 48 k-points, 320-point k-mesh for the density of states): 3.5 min on 16 vCPUs (Intel Xeon)."]}}